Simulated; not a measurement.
{"formula": "AgCuGa2O4", "space_group": "P-6m2", "property": "point defect", "of": {"defect": "Ga on Cu's site"}, "method": {"name": "r²SCAN supercell at one k-point, searched from several starting structures in PBEsol, relaxed in VASP, given its energies by single points in our DFT code, corrected for its size, and set against HSE06's band edges", "program": "VASP 6.6.1 for the supercells' structures, with our DFT code for their energies, our DFT code for the band edges and the permittivity, and pydefect 0.10.1 for the correction", "known_error": "This sort of defect wasn't checked systematically, but donors' levels deeper than 0.1 eV were 0.4 eV from measured ones on average, and anion vacancies' 0.6 eV; formation energies were 0.5 eV off for Schottky and Frenkel pairs, nearly all in halides, and a like calculation of neutral oxygen vacancies was 0.8 eV off. All those tests but the oxygen vacancies' had VASP's energies for the supercells, and not our DFT code's. The cells weren't relaxed again in our DFT code, which would usually change the energies only slightly. A capture's relaxation and emission peak are more sensitive to that."}, "notes": ["Charges from +2 to 0 were calculated, in a supercell of 96 atoms whose images lie 10.3 Å apart. There, at one mean-value k-point, away from Γ, VASP relaxed eight defect structures with PBEsol, and then, with r²SCAN, the best at each charge that the defect held. A relaxation stops, often at its first step in the second functional, once it is predicted to gain under 4 meV more in the first or 8 meV in the second, and that gain is counted. One that runs out of steps may have up to 50 meV left. The size correction (after Kumagai and Oba) uses a static permittivity of 7.6 to 11.6 by axis.", "O₂ is taken as no richer than at 1000 K and 1 bar, and all else is at 0 K.", "The remaining notes are on the crystal's structure and ground state.", "r²SCAN binds monovalent Cu in oxides too weakly against divalent Cu and the metal, by about 0.1 eV for each Cu atom in our test against measurement. So it makes Cu₂O unstable against CuO and Cu, though the real one is stable.", "r²SCAN puts Cu's and Ag's filled d levels too high, so such a compound's gap is typically 0.8 to 1.5 eV too narrow, and can close."], "caution": "Some of these results are doubtful; see the notes after them.", "structure": {"cell": {"a": 2.976, "c": 11.924}, "sites": [["Ag", "1a", 0, 0, 0], ["Cu", "1d", "1/3", "2/3", 0.5], ["Ga", "2i", "2/3", "1/3", 0.2605], ["O", "2g", 0, 0, 0.1763], ["O", "2h", "1/3", "2/3", 0.3449]], "relaxed_in": "r²SCAN", "starting_structure": "a calculated one from the Open Quantum Materials Database"}, "values": {"host_band_gap_eV": 1.64, "stable_charges": [2, 1, 0], "further_charges_may_be_stable": true, "transition_levels": [{"charges": "+2/+1", "above_valence_band_eV": 0.65, "below_conduction_band_eV": 0.99}, {"charges": "+1/0", "above_valence_band_eV": 1.24, "below_conduction_band_eV": 0.4}], "formation_energy_with_fermi_level_at_valence_band_top_eV": {"+2": 1.32, "+1": 1.97, "0": 3.21}, "formation_energy_with_fermi_level_in_mid_gap_eV": 2.8, "growth_for_these_energies": {"favours_the_defect": "most", "chemical_potentials_from_elements_at_0_K_eV": {"Ga": -3.05, "Cu": -0.1}, "in_equilibrium_with": ["the phases into which the crystal would decompose, in its place", "solid CuO from the Materials Project", "solid CuGaO₂ from the Materials Project"]}, "opposite_growth": {"chemical_potentials_from_elements_at_0_K_eV": {"Ga": -3.57, "Cu": -0.44}, "in_equilibrium_with": ["the phases into which the crystal would decompose, in its place", "O₂ gas at 1000 K and 1 bar", "solid CuO from the Materials Project", "solid Ga₂O₃ from the Materials Project"], "adds_to_formation_energy_eV": 0.17}, "unpaired_electrons": {"+2": 0, "+1": 1, "0": 0}, "capture_of_a_carrier": {"charge_before": 2, "captures": "electron", "zero_phonon_line_eV": 0.99, "relaxation_energy_eV": 0.29, "mean_phonon_energy_meV": 67, "huang_rhys_factor": null, "classical_barrier_to_nonradiative_capture_eV": null, "emission_peak_if_radiative_eV": 0.71, "emission_width_at_300_K_eV": 0.35}}, "ground_state": {"method": "r²SCAN", "program": "our DFT code", "energy_above_hull_meV_per_atom": 31, "magnetic_order": "none"}, "notes_on_the_results": {"notes": ["Aligned by the mean electrostatic potential, HSE06's valence-band top lies 0.78 eV below r²SCAN's, and its conduction-band bottom 0.23 eV above r²SCAN's, whose gap is 0.64 eV with the supercell's settings. Unless it is said below, a deep level stays put while those edges move, so its depth changes by that edge's shift.", "The formation energies and levels are from single points in our DFT code with r²SCAN, at the same k-point, on the structures that VASP relaxed: the perfect cell's and the defect's at charges of +2, +1 and 0. The elements' energies are our DFT code's too, as the chemical potentials are. The structures, the spins, the orbitals that decide which states count and the relaxation that follows a capture are VASP's. So are r²SCAN's own gap and band edges above.", "At a charge of +2, it has 2 O at 1.85 Å, where Cu had 2 O at 1.85 Å, and lies 0.7 Å off the site. At a charge of +1, with one unpaired electron and 54% of the atoms' spin on two Cu and one Ga, it has 2 O at 1.93 Å, where Cu had 2 O at 1.85 Å, and lies 0.7 Å off the site. At a charge of 0, it has 2 O at 2.00 Å, where Cu had 2 O at 1.85 Å, and lies 0.6 Å off the site.", "These energies put the crystal 31 meV per atom above its competing phases of other formulas, so it is taken as level with them, which narrows the chemical potentials' range or fixes them.", "At a charge of +2 the defect can capture an electron from the conduction-band bottom, which frees 0.99 eV. The atoms then move, by 0.7 amu^½ Å in mass-weighted distance, and give 0.29 eV to phonons, so the emission peaks at 0.71 eV. Of that relaxation, 0.12 eV is the correction for the cell's size, mostly for the ions' polarisation beyond it. The motion and its forces are only those within the cell. By the forces that set off that motion, the phonons' mean energy is 67 meV. That makes the band 0.33 eV wide at half its height in the cold, and 0.35 eV at 300 K. The classical barrier to capture and the Huang–Rhys factor are too sensitive to the small forces that were left on the initial structure to be given. Any error in HSE06's gap passes into these energies. Stiff modes rule the phonons' mean energy, so a Huang–Rhys factor made from it would be a lower bound. In our tests in GaN, this method's emission peaks were 0.15 to 0.9 eV too low.", "No run was made at a negative charge, since the search stops where PBEsol shows no level of the defect's own for more electrons, so such a state isn't ruled out.", "The level (+2/+1) lies inside r²SCAN's own valence band, and would leave the gap if it moved with that edge to HSE06's. Only the nearest neighbours are listed, so longer bonds may be left out."]}, "run_times": {"this_property": ["Our DFT code, r²SCAN single point (8 atoms, 128 k-points): 8 s on 4 vCPUs (AMD EPYC).", "Our DFT code, HSE06 single point with band energies (8 atoms, 243 k-points, bands at 4 k-points): 70 s on 16 vCPUs (AMD EPYC).", "Our DFT code, r²SCAN single point with band energies (8 atoms, 300 k-points, bands at 4 k-points): 6 s on 4 vCPUs (AMD EPYC).", "Our DFT code, r²SCAN DFPT Γ-point phonons, permittivity and Born charges with their ground state (8 atoms, 363 k-points, further k-points of its own for the field's response): 34 s on 16 vCPUs (AMD EPYC).", "pydefect, finite-size charge corrections, 9 runs: 3 to 4 s each on 4 vCPUs (AMD EPYC), summing to 28 s.", "Our DFT code, r²SCAN single point, 4 runs (96 atoms, 1 k-point): from 41 s to 79 s (spin-polarised, charged cell) on 4 vCPUs (Intel Xeon), summing to 3.5 min.", "Its runs, timed or not, include those on the perfect crystal, and any on an element, but not those behind its hull of competing phases."]}}